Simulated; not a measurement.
{"material": "amorphous SiO₂/largely crystalline HfO₂ with an oxide layer of Sm", "family": "dipole layers between amorphous silica and largely crystalline hafnia", "design": {"dopant": "Sm", "codopant": null, "share": 50}, "added_cations_1e14_per_cm2": {"Sm": 7.26}, "method": "Learned potentials made this structure. NEP89 quenched the two films, and PET-MAD relaxed them, and then, with every mass set to 25 u, melted the middle of the stack at 5000 K, held it at 3200 K for 4.5 ps, cooled it to 1400 K in 9 ps and then to 100 K, and relaxed it. r²SCAN in our DFT code at 500 eV (PAW, Γ point, dipole correction) then relaxed it for up to 12 steps, towards 0.12 eV/Å. Atoms tagged 0 stayed where the potentials put them, and those tagged 2 moved as one body. The undoped stacks' and crystalline oxides' values were calculated beforehand in our DFT code, with the same PAW files. A threshold shift is the vacuum step of a blank, which is the same stack with a layer of HfO₂, less this stack's. The learned potential is poor for open 4f shells, so it melted Y in place of Sm, and only the DFT relaxation tells the two apart. There Sm is trivalent, with its 4f electrons held in the core, so their levels are left out of the gap.", "check_against_measurements": "This method missed its check: for six elements, differences between mean shifts were 0.32 V off, where 0.25 was allowed and predicting no change gives 0.44. That supports a large change's direction, and not its size. The other quantities are unchecked. No measured shift was compared for Sm.", "limits": "There is no silicon channel, gate metal or fixed charge, and the layer was put at the interface by hand. The potentials have no explicit long-range electrostatics. PET-MAD's energies favour large dipoles more than r²SCAN's do, so it probably exaggerates differences between layers. The slab's free faces can set its gap. The melt's height is fixed by an assumed volume for each oxide, which the added thickness mostly repeats.", "note": "This is one small glass. Its step scatters from glass to glass by 0.6 to 1.2 V, depending on the layer, so only the mean of many is a prediction. A state's shares are as our DFT code divides it among the atoms, and another division would give other shares.", "caution": "Some of these results are doubtful; see the notes after them.", "zero_of_the_shifts": "The blank only adds HfO₂ to HfO₂, which should shift nothing, yet its vacuum step lies 0.26 ± 0.05 V from that of the stack with no layer, for an unknown cause. So the zero of these shifts is unsure by about that much, and those from the blank were mostly more negative than the measured ones.", "threshold_shift_of_all_cells_V": {"mean": -0.612, "standard_error": 0.08, "cells": 127, "mean_from_the_stack_with_no_layer": -0.344}, "r2SCAN": {"vacuum_step_hafnia_less_silica_eV": -2.628, "slab_gap_eV": 3.329, "highest_filled_state_shares": {"Si": 0.03, "O": 0.94, "Hf": 0.01, "Sm": 0.02}, "lowest_empty_state_shares": {"Si": 0.0, "O": 0.42, "Hf": 0.58, "Sm": 0.0}, "threshold_shift_V": 0.934, "largest_force_left_eV_per_angstrom": 0.644, "dopants": {"Sm": {"effective_coordination_number": 5.81, "oxygen_bond_angstrom": 2.344, "share_of_its_oxygens_on_Si": 0.56, "share_of_its_oxygens_on_Hf": 0.69}}, "Si_O_Si_bridges": 37, "oxygens_on_one_Si": 23, "O_O_bonds": 0}, "structure_from_the_learned_potentials": {"cell_angstrom": [10.5, 10.5, 29.0], "elements": "Si O O O O O Si O O O O O Si Si O Si O O O Si O O O Si O Si Si Si O O Si Si O Si Si Si O O O Si Si O Si O O Si O O O O O Si O Si O O O O Si O Si O Si O O O O O O O O O O O O O O O Hf Hf O O O O O Hf Hf Hf Hf O O O O O O O Hf O Hf Hf O Hf O Hf Hf O O O O O Hf O O O O O O Hf O O O Hf O O Hf Hf O Hf O O Hf O Hf Hf O Hf O O O O O O Hf Hf O O O Sm O Sm Sm Sm O Sm O O Sm O Sm O O Sm O O", "tags": "11011111001111111000010010000111011000100000100000101010101000101110011111122212122121211121221121222221222111211212211212111112221221221112221111111111111111111111", "positions_angstrom": [[0.116, 2.242, 11.673], [7.006, 0.849, 13.76], [5.498, 1.942, 7.747], [6.317, 6.978, 11.035], [5.023, 9.081, 11.81], [3.785, 7.486, 10.121], [2.547, 6.684, 9.416], [4.871, 7.502, 18.603], [8.62, 5.064, 6.647], [3.021, 6.167, 7.953], [5.77, 2.393, 11.127], [5.385, 5.962, 14.26], [5.24, 8.082, 10.576], [6.89, 5.54, 13.817], [2.251, 5.546, 12.916], [7.848, 5.304, 18.433], [7.098, 4.056, 14.488], [2.45, 4.68, 5.744], [6.457, 4.384, 7.976], [3.416, 8.642, 6.208], [3.221, 0.674, 7.387], [7.983, 5.768, 9.354], [1.993, 8.897, 7.004], [6.089, 3.212, 6.924], [6.449, 5.467, 19.63], [8.752, 9.887, 7.269], [2.376, 6.126, 6.438], [6.188, 8.374, 7.759], [5.011, 3.895, 5.921], [3.687, 1.526, 9.83], [2.252, 4.499, 11.673], [4.232, 9.903, 12.995], [9.232, 0.253, 5.97], [7.708, 6.12, 10.944], [8.427, 0.231, 14.152], [0.744, 7.982, 7.53], [3.233, 3.182, 7.74], [9.786, 8.64, 7.442], [1.201, 7.572, 9.07], [7.53, 5.58, 7.763], [8.826, 3.444, 6.548], [0.48, 1.343, 7.587], [0.002, 1.269, 6.027], [3.533, 9.895, 5.178], [2.232, 5.391, 10.316], [3.462, 3.5, 6.14], [7.404, 2.807, 6.077], [4.726, 8.61, 7.141], [8.807, 0.345, 8.588], [3.287, 2.171, 5.233], [7.085, 5.394, 16.882], [3.953, 1.818, 8.288], [3.989, 0.912, 12.429], [2.821, 0.724, 5.78], [3.433, 3.409, 11.704], [9.991, 2.781, 5.62], [9.204, 2.484, 12.373], [9.069, 2.975, 8.09], [4.759, 8.437, 17.255], [6.768, 6.92, 7.341], [9.789, 1.638, 8.647], [0.836, 6.633, 6.6], [4.235, 2.045, 11.283], [7.237, 9.408, 7.095], [2.828, 9.097, 13.269], [10.382, 1.904, 10.092], [0.814, 3.75, 11.783], [3.229, 7.18, 5.527], [1.272, 0.677, 5.266], [9.086, 6.517, 11.573], [7.162, 5.066, 12.23], [6.001, 8.753, 9.309], [4.451, 3.634, 18.513], [1.22, 6.997, 15.265], [1.023, 2.154, 19.829], [10.132, 5.369, 23.773], [2.075, 5.375, 23.812], [7.644, 3.627, 22.004], [0.83, 9.831, 13.289], [0.927, 0.12, 23.393], [1.762, 10.036, 17.965], [10.17, 3.619, 21.816], [2.077, 8.869, 23.813], [7.648, 3.607, 18.6], [4.877, 5.381, 23.754], [1.19, 5.297, 16.496], [3.508, 8.874, 22.278], [2.635, 3.495, 19.528], [5.951, 3.467, 19.766], [1.305, 6.9, 17.939], [4.879, 1.88, 23.756], [8.047, 6.565, 14.455], [10.169, 7.121, 21.816], [4.918, 7.126, 21.796], [1.294, 4.154, 18.268], [3.542, 1.746, 20.174], [8.76, 5.377, 22.3], [3.455, 9.226, 20.211], [8.76, 1.877, 22.3], [0.928, 7.122, 23.395], [7.646, 7.129, 22.005], [6.168, 0.129, 23.388], [4.877, 8.878, 23.752], [9.574, 0.22, 16.84], [0.929, 3.621, 23.395], [2.389, 0.121, 21.995], [4.917, 3.624, 21.8], [0.614, 10.008, 15.371], [9.438, 5.086, 17.72], [3.174, 5.292, 20.236], [6.17, 3.628, 23.387], [8.451, 8.689, 20.252], [7.689, 0.165, 17.614], [7.317, 5.379, 23.817], [4.692, 10.044, 17.612], [2.392, 3.624, 21.998], [10.133, 8.877, 23.772], [7.937, 0.166, 19.584], [5.728, 2.393, 16.177], [2.079, 1.87, 23.812], [6.214, 9.426, 19.827], [6.17, 7.129, 23.385], [8.96, 5.322, 20.065], [6.244, 1.492, 19.709], [6.592, 7.496, 19.974], [7.971, 7.626, 16.213], [3.06, 5.086, 15.898], [3.509, 1.874, 22.281], [7.32, 1.88, 23.822], [7.642, 0.13, 22.006], [9.884, 3.3, 19.192], [7.317, 8.88, 23.818], [3.508, 5.376, 22.28], [4.678, 0.169, 19.55], [2.389, 7.124, 21.993], [8.76, 8.88, 22.299], [0.992, 8.53, 20.12], [10.386, 4.585, 15.176], [8.785, 1.907, 20.25], [4.916, 0.127, 21.799], [10.137, 1.871, 23.769], [10.168, 0.117, 21.813], [1.134, 10.473, 19.809], [1.363, 8.573, 16.595], [3.419, 8.05, 16.43], [9.006, 1.388, 15.218], [0.534, 8.02, 12.795], [9.95, 7.265, 19.291], [9.873, 10.444, 18.911], [8.67, 3.56, 16.056], [3.3, 6.899, 14.27], [5.177, 4.362, 16.201], [1.047, 1.082, 12.29], [10.416, 6.115, 13.201], [7.847, 7.085, 18.386], [9.754, 8.406, 17.06], [2.774, 7.285, 19.51], [4.908, 9.806, 14.429], [7.175, 2.718, 12.612], [8.175, 9.547, 15.328], [9.796, 2.209, 17.51], [6.074, 0.369, 15.855], [9.352, 10.147, 13.037], [6.124, 8.251, 16.422]]}, "structure_after_r2SCAN": {"cell_angstrom": [10.5, 10.5, 29.0], "elements": "Si O O O O O Si O O O O O Si Si O Si O O O Si O O O Si O Si Si Si O O Si Si O Si Si Si O O O Si Si O Si O O Si O O O O O Si O Si O O O O Si O Si O Si O O O O O O O O O O O O O O O Hf Hf O O O O O Hf Hf Hf Hf O O O O O O O Hf O Hf Hf O Hf O Hf Hf O O O O O Hf O O O O O O Hf O O O Hf O O Hf Hf O Hf O O Hf O Hf Hf O Hf O O O O O O Hf Hf O O O Sm O Sm Sm Sm O Sm O O Sm O Sm O O Sm O O", "tags": "11011111001111111000010010000111011000100000100000101010101000101110011111122212122121211121221121222221222111211212211212111112221221221112221111111111111111111111", "positions_angstrom": [[0.092, 2.272, 11.68], [6.977, 0.438, 13.45], [5.498, 1.942, 7.747], [6.27, 6.901, 10.998], [5.149, 9.127, 11.749], [3.762, 7.495, 10.171], [2.542, 6.706, 9.399], [4.922, 7.23, 18.406], [8.62, 5.064, 6.647], [3.021, 6.167, 7.953], [5.715, 2.717, 10.72], [5.305, 5.943, 13.953], [5.258, 8.063, 10.548], [6.788, 5.427, 13.583], [2.256, 5.455, 12.874], [7.742, 5.024, 18.257], [6.834, 3.904, 14.204], [2.45, 4.68, 5.744], [6.457, 4.384, 7.976], [3.416, 8.642, 6.208], [3.221, 0.674, 7.387], [8.044, 5.786, 9.321], [1.993, 8.897, 7.004], [6.089, 3.212, 6.924], [6.427, 5.165, 19.481], [8.752, 9.887, 7.269], [2.376, 6.126, 6.438], [6.188, 8.374, 7.759], [5.011, 3.895, 5.921], [3.628, 1.441, 9.808], [2.2, 4.494, 11.597], [4.302, 10.042, 12.8], [9.232, 0.253, 5.97], [7.746, 6.171, 10.882], [8.396, -0.129, 13.921], [0.744, 7.982, 7.53], [3.233, 3.182, 7.74], [9.786, 8.64, 7.442], [1.202, 7.596, 9.077], [7.53, 5.58, 7.763], [8.826, 3.444, 6.548], [0.48, 1.343, 7.587], [0.002, 1.269, 6.027], [3.533, 9.895, 5.178], [2.172, 5.41, 10.278], [3.462, 3.5, 6.14], [7.404, 2.807, 6.077], [4.726, 8.61, 7.141], [8.807, 0.345, 8.588], [3.287, 2.171, 5.233], [6.973, 5.161, 16.738], [3.953, 1.818, 8.288], [4.42, 1.127, 12.374], [2.821, 0.724, 5.78], [3.336, 3.381, 11.611], [9.991, 2.781, 5.62], [9.191, 2.462, 12.422], [9.069, 2.975, 8.09], [4.754, 8.181, 17.074], [6.768, 6.92, 7.341], [9.789, 1.638, 8.647], [0.836, 6.633, 6.6], [4.275, 2.172, 11.101], [7.237, 9.408, 7.095], [2.808, 9.422, 12.725], [10.357, 1.881, 10.114], [0.721, 3.812, 11.729], [3.229, 7.18, 5.527], [1.272, 0.677, 5.266], [9.071, 6.736, 11.528], [7.305, 4.995, 12.054], [6.015, 8.747, 9.306], [4.42, 3.256, 18.344], [1.235, 6.674, 15.195], [1.024, 1.832, 19.652], [10.156, 5.045, 23.65], [2.099, 5.051, 23.689], [7.667, 3.303, 21.881], [0.852, 9.842, 13.19], [0.951, -0.205, 23.269], [1.809, 9.68, 17.882], [10.193, 3.295, 21.692], [2.1, 8.544, 23.689], [7.608, 3.321, 18.436], [4.901, 5.057, 23.63], [1.054, 4.975, 16.371], [3.531, 8.55, 22.154], [2.607, 3.179, 19.361], [5.905, 3.149, 19.604], [1.268, 6.631, 17.782], [4.902, 1.556, 23.632], [7.996, 6.311, 14.347], [10.193, 6.797, 21.693], [4.942, 6.802, 21.672], [1.138, 4.01, 18.346], [3.55, 1.437, 20.058], [8.784, 5.053, 22.177], [3.514, 8.913, 20.103], [8.784, 1.553, 22.176], [0.951, 6.798, 23.271], [7.669, 6.805, 21.881], [6.192, -0.195, 23.264], [4.901, 8.554, 23.628], [9.602, -0.026, 16.703], [0.953, 3.296, 23.271], [2.413, -0.203, 21.871], [4.941, 3.3, 21.676], [0.682, 9.814, 15.254], [9.333, 4.847, 17.575], [3.274, 4.918, 20.123], [6.194, 3.304, 23.264], [8.445, 8.396, 20.141], [7.731, -0.231, 17.468], [7.341, 5.054, 23.694], [4.688, 9.778, 17.47], [2.416, 3.3, 21.874], [10.156, 8.553, 23.648], [7.952, -0.142, 19.443], [6.128, 2.229, 16.044], [2.103, 1.546, 23.688], [6.216, 9.134, 19.696], [6.194, 6.804, 23.261], [8.963, 4.957, 19.988], [6.257, 1.187, 19.517], [6.576, 7.212, 19.847], [7.939, 7.355, 16.072], [2.838, 4.408, 16.009], [3.532, 1.549, 22.157], [7.344, 1.556, 23.699], [7.665, -0.194, 21.882], [9.84, 3.035, 19.07], [7.341, 8.556, 23.694], [3.532, 5.052, 22.156], [4.676, -0.132, 19.404], [2.413, 6.8, 21.869], [8.783, 8.555, 22.175], [1.025, 8.24, 20.07], [10.252, 4.361, 15.007], [8.782, 1.598, 20.128], [4.94, -0.197, 21.675], [10.161, 1.546, 23.645], [10.192, -0.207, 21.69], [1.133, 10.162, 19.697], [1.317, 8.261, 16.478], [3.4, 7.793, 16.27], [8.861, 1.015, 15.064], [0.899, 7.891, 12.989], [9.958, 6.917, 19.18], [9.889, 10.142, 18.775], [8.434, 3.243, 15.903], [3.141, 7.221, 13.811], [5.044, 4.109, 15.907], [1.073, 1.187, 12.355], [10.366, 5.945, 13.156], [7.791, 6.813, 18.261], [9.738, 8.151, 16.888], [2.809, 6.945, 19.335], [4.659, 9.722, 14.326], [7.05, 2.467, 12.398], [8.179, 9.152, 15.041], [9.774, 1.934, 17.356], [6.143, 0.105, 15.695], [9.427, 9.966, 12.796], [6.101, 8.023, 16.212]]}, "notes_on_the_results": {"known_limit": "Where our DFT code holds a lanthanide's 4f shell in the core, it uses pslibrary's PAW files with an added f projector. That projector was set by agreement with VASP, so a repeat in VASP isn't wholly independent. "}, "run_times": ["melt and quench of 2 cells with the learned potential PET-MAD, 64 runs (164 atoms): 2,172 to 5,386 s each on 4 vCPUs (AMD EPYC, Intel Xeon).", "r²SCAN relaxation in our DFT code, 128 runs (164 atoms): 154 to 1,190 s each on 16 vCPUs (AMD EPYC, Intel Xeon).", "HSE06 single point in our DFT code, 4 runs (164 atoms): 457 to 624 s each on 16 vCPUs (AMD EPYC)."]}